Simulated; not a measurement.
{"property": "binding of a point defect to a dislocation", "host": "InP", "host_structure": "zinc-blende", "dislocation": "90° Shockley partial", "burgers_vector": "1/6⟨112⟩, 2.41 Å long", "line": "⟨110⟩", "glide_plane": "{111}", "core": "P core", "form": "glide set, with the double-period reconstruction", "defect": "Se in place of P", "series": ["Substitutes for P, and its vacancy, at the 90° Shockley partial (P core; double period) in InP, by defect", "Se in place of P at the dislocations of InP, by dislocation"], "definition": "The defect's energy in the perfect crystal less that at its best place found at the core, each over the same cell without it, so that a positive value means attraction. The defect is defined by the atoms added and removed, and may take any shape. The main value has the Fermi level at the middle of each method's own gap, and on each side the charge that HSE06 makes stable there, among those found. The cores' own bands keep their filling.", "cell": "A periodic cell of 576 atoms, 16.7 Å long along the line, has two straight dislocations of opposite sign, joined by a ribbon of intrinsic stacking fault. Each lies 20 Å from the nearest other, and the cell was strained to cancel its mean stress, except along the line. The two cores are chemically unlike, and can carry opposite charges, which shifts each one's electrostatic potential. One dislocation takes the defect.", "method": "Plane-wave PAW DFT in our DFT code, at 0 K, with no vibrations or spin–orbit coupling. Every run has a cutoff of 330 eV (the middle of its fade, and below the program's default for many elements) and Gaussian smearing of 0.01 eV. r²SCAN relaxed the structures, at its own lattice. The values in HSE06 and a dielectric-dependent r²SCAN hybrid (10.3% exact exchange, which is 1/ε∞ in r²SCAN) are single points on those. Each supercell's energy follows our DFT code's search for lower electronic states, magnetic ones included. The reference is a perfect supercell of 576 atoms with the same length along the line. Forces are under 0.02 eV/Å, at the k-point (¼, ¼, ¼). Charged cells have Kumagai and Oba's correction, with r²SCAN's static permittivity (a mean of 12.7), and the two cells are aligned by the potential at the atoms farthest from the cores. A charge counts only where our own test finds its carriers bound to the defect, and not spread through the cell or along a core. A carrier that only a hybrid's own relaxation would trap is missed.", "search": "At the core the learned potential PET-MAD made 66 relaxations, from unlike sites and from random leaps. At each charge of the main search another learned potential relaxed 46 starts. DFT relaxed 36 structures: the lowest of those and some sites picked for their strain or bonding, and at other charges its own lowest and some with a bond opened, and some for their likeness to the crystal's best, and some from forms that were found for like defects or in other cells. The perfect crystal was searched likewise, with 4 in DFT.", "known_errors": "This kind of calculation missed its small check against measurements. In Si, r²SCAN binds neutral O 44% and neutral B 90% more strongly than measured, and neutral Au 53% more weakly, though measurements average over sites. A weaker check of sites, mostly against images of nitride alloys, passed with 9 of 10: in eight cases in GaN, AlN and diamond (four from one experiment) r²SCAN puts the solute on the observed side of the core, as its size alone would, and in GaN it picks the dislocation that gathers more Al, but not the one that gathers more Mg. Binding energies in other hosts, and the charge levels, are unchecked. In 15 repeats, a cell with 1.8 times the atoms changed r²SCAN's binding by 0.025 eV (3%) on average, and by up to 0.08 eV (20%) for a charged dopant in GaAs. In 5, a longer line changed it by 0.016 eV (1%) on average. In 29 random cases, two searches from different seeds, one twice as wide and neither with exchanges of atoms, gave main values within 0.05 eV in 25. For a vacancy and an interstitial in SiC they differed by 0.6 and 0.7 eV (19 and 66%). In 6 cases the energy at some charge differed by over 0.1 eV, so the other charges and the levels are less sure. On 67 bindings in 14 semiconductors, r²SCAN in VASP differed by 0.024 eV (2%) on average, and at most by 0.18 eV (43%), for Cu in InP. That leaves out five in which VASP ended in another spin state, and those in which it gave no value. In 58 tests of r²SCAN, PBEsol and RPBE on small cells, these settings gave forces within 0.5% of those at 600 eV with the default cores.", "doubts": ["A charged defect's binding here includes the electrostatic potential of a charged line, which depends on the distance to the other core, and in a real crystal on its screening.", "Some of these results are doubtful; see the notes after them."], "charge": {"at_the_core": 1, "in_the_perfect_crystal": 1}, "binding_energy_eV": {"r²SCAN": -0.14, "HSE06": -0.15, "dielectric-dependent r²SCAN hybrid": -0.15}, "agreement": "All find repulsion. They span 0.01 eV, or 7% of their mean size.", "by_charge": {"+1": {"r²SCAN at the core": "4 In at 2.73–2.85 Å, 0.0 μB", "r²SCAN in the perfect crystal": "4 In at 2.73 Å, 0.0 μB", "binding_eV": {"r²SCAN": -0.14, "HSE06": -0.15}}, "0": {"r²SCAN at the core": "4 In at 2.68–2.69 Å, 1.0 μB, and metastable, as freeing carriers to a band gains 0.06 eV", "r²SCAN in the perfect crystal": "leaves electrons in a band"}, "−1": {"r²SCAN at the core": "3 In + 1 P at 2.61–3.19 Å, 0.0 μB", "r²SCAN in the perfect crystal": "leaves electrons in a band"}, "−2": {"r²SCAN at the core": "3 In + 1 P at 2.60–3.20 Å, 1.0 μB, and metastable, as freeing carriers to a band gains 0.13 eV", "r²SCAN in the perfect crystal": "not calculated"}, "−3": {"r²SCAN at the core": "3 In at 2.62–2.66 Å, 0.0 μB", "r²SCAN in the perfect crystal": "not calculated"}}, "charge_levels": {"about": "Transitions between the charges that count, in eV above the perfect crystal's valence edge, so with no shallow, hydrogen-like ones. HSE06 has only the charges that r²SCAN makes stable, or nearly so, in or near its gap, at the core or in the crystal. The core's are given only within the window in which the clean core stays neutral, as judged by the clean array's bands and by opening a bond to trap two carriers. Here it's narrowed by a deeper trap, which separate runs found by relaxing a guest's charged form without the guest.", "r²SCAN": {"crystal's_gap": 1.03, "in_the_perfect_crystal": "none found", "window": [0.49, 0.97], "at_the_core": {"−1/−3": 0.87}, "binding_eV_with_the_Fermi_level_at_the_window's_ends": [-0.05, 1.1]}, "HSE06": {"crystal's_gap": 1.36, "in_the_perfect_crystal": "none found", "window": [0.55, 1.23], "at_the_core": {"+1/−1": 0.69, "−1/−3": 1.16}, "binding_eV_with_the_Fermi_level_at_the_window's_ends": [-0.15, 1.07]}}, "by_place": {"about": "r²SCAN's binding at each unlike place that it relaxed, with the charge +1 there and in the perfect crystal. It leaves out 1 where the defect didn't hold that charge or the other dislocation changed, which may be lower.", "columns": ["x from the core's middle (Å)", "y", "the clean site's volume (% over the crystal's)", "nearest atoms", "binding (eV)"], "rows": [[-9.6, 10.3, 0.1, "4 In at 2.73–2.74 Å", -0.02, "between the dislocations"], [-3.6, 3.4, 2.6, "4 In at 2.73–2.85 Å", -0.14], [3.9, 3.4, 2.3, "4 In at 2.75–2.79 Å", -0.14], [-2.4, -3.6, -5.9, "4 In at 2.65–2.70 Å", -0.16], [0.2, 3.4, 5.4, "4 In at 2.75–2.87 Å", -0.18], [3.9, 3.5, 3.2, "4 In at 2.72–2.80 Å", -0.19], [1.0, -0.1, -5.8, "1 P + 3 In at 2.35–2.91 Å", -0.84]]}, "structures_in_r²SCAN": {"about": "Of the main states. Atoms are given in Å from the guest, with z along the line, and at the core y normal to {111}. The crystal's nearest neighbours are 2.56 Å apart. A Löwdin charge depends on its basis, and suits only a comparison of the two places.", "clean_core": {"period_ang": 8.35, "in_8.35_ang_of_line": {"rings_of_3_4_5_or_7_atoms": {"5": 4, "7": 8}, "atoms_without_their_four_usual_neighbours": {"P bonded to 3 In and 1 P": 4}}, "shortest_and_longest_bonds_ang": {"In–P": [2.49, 2.71], "P–P": [2.24, 2.24]}, "least_and_greatest_bond_angle_deg": [92, 133]}, "at_the_core": {"ang_from_the_core's_middle": 5.0, "side": "away from the extra half-plane (stretched)", "clean_site's_Voronoi_volume_percent_over_the_crystal's": 2.6, "clean_site's_neighbours": {"In": 4}, "electron's_potential_energy_at_the_clean_site_over_the_far_atoms'_eV": -0.27, "nearest_atoms": "4 In at 2.73–2.85 Å", "ang_off_its_site": 0.02, "host_atoms_that_moved_over_0.3_bonds": 0, "Lowdin_charge_e": -0.21, "moment_added_to_the_cell_muB": 0.0, "charge_correction_eV": 0.06, "atoms": ["Se 0.00 0.00 0.00", "In -1.31 0.97 2.19", "In -1.30 0.93 -2.24", "In -0.58 -2.69 -0.16", "In 2.69 0.92 0.17", "P 0.81 -3.57 1.78", "P 0.69 -3.44 -2.19", "P 0.03 0.03 4.15", "P 3.68 -0.06 -1.94", "In 2.99 -2.53 -1.51", "P -1.13 3.47 -2.09", "P -1.14 3.50 2.08", "P 0.03 0.03 -4.24", "P -3.70 0.06 2.07", "P -3.70 0.04 -2.12", "P 2.52 3.46 0.07", "P 3.88 0.00 2.29", "P -2.99 -3.39 -0.05"]}, "in_the_perfect_crystal": {"nearest_atoms": "4 In at 2.73 Å", "ang_off_its_site": 0.0, "host_atoms_that_moved_over_0.3_bonds": 0, "Lowdin_charge_e": -0.18, "moment_added_to_the_cell_muB": 0.0, "charge_correction_eV": 0.06, "atoms": ["Se 0.00 0.00 0.00", "In -1.29 0.91 2.23", "In -1.29 0.91 -2.23", "In 2.58 0.91 0.00", "In 0.00 -2.73 0.00", "P 0.01 -0.01 -4.19", "P 0.01 -0.01 4.20", "P 1.22 -3.42 -2.11", "P -1.21 3.44 -2.09", "P 3.63 -0.01 -2.11", "P 3.63 -0.01 2.11", "P -3.64 -0.01 2.09", "P -2.44 -3.42 0.00", "P -3.64 -0.01 -2.09", "P 2.41 3.44 0.00", "P 1.22 -3.42 2.11", "P -1.21 3.44 2.09"]}}, "notes_on_the_results": {"doubts": ["The defect is hardly bound or is repelled, so the value is only that of the best place tried, 5 Å from the core's middle, and would tend to zero farther out."]}, "run_times": ["r²SCAN relaxation of the host alone in the dipole's cell, with a search for lower electronic states, in our DFT code (576 atoms): 53 s on one H100.", "a search of a defect's sites and shapes, with the learned potential PET-MAD, 2 runs (576 atoms): 264 to 279 s each on 16 vCPUs (AMD EPYC).", "r²SCAN relaxation of the defect in the dipole's cell, with a search for lower electronic states, in our DFT code, 35 runs (576 atoms): 53 to 565 s each on one H100.", "relaxations with a learned potential, and not DFT, 8 runs (576 atoms): 3 to 14 s each on one shared H100.", "r²SCAN relaxation of the defect in the dipole's cell, with a search for lower electronic states, in our DFT code (576 atoms): 1,417 s on 60 vCPUs (AMD EPYC).", "r²SCAN relaxation of the host after the guest has left, in the dipole's cell, with a search for lower electronic states, in our DFT code, 6 runs (576 atoms): 72 to 486 s each on one H100.", "HSE06 single point of the defect in the dipole's cell, with a search for lower electronic states, in our DFT code, 3 runs (576 atoms): 132 to 140 s each on one H100.", "HSE06 single point of the host alone in the dipole's cell, with a search for lower electronic states, in our DFT code (576 atoms): 114 s on one H100.", "r²SCAN relaxation of carriers that the clean core traps, in the dipole's cell, with a search for lower electronic states, in our DFT code (576 atoms): 789 s on one H100.", "r²SCAN relaxation of carriers that the clean core traps, in the dipole's cell, with a search for lower electronic states, in our DFT code (576 atoms): 63 s on one H200.", "HSE06 single point of carriers that the clean core traps, in the dipole's cell, with a search for lower electronic states, in our DFT code (576 atoms): 121 s on one H100.", "dielectric-dependent r²SCAN hybrid single point of the defect in the dipole's cell, with a search for lower electronic states, in our DFT code (576 atoms): 176 s on one H100.", "dielectric-dependent r²SCAN hybrid single point of the host alone in the dipole's cell, with a search for lower electronic states, in our DFT code (576 atoms): 139 s on one H200.", "r²SCAN relaxation of the host alone in the perfect supercell, with a search for lower electronic states, in our DFT code (576 atoms): 46 s on one H100.", "r²SCAN relaxation of the defect in the perfect supercell, with a search for lower electronic states, in our DFT code, 4 runs (576 atoms): 55 to 66 s each on one H100.", "HSE06 single point of the defect in the perfect supercell, with a search for lower electronic states, in our DFT code (576 atoms): 143 s on one H100.", "HSE06 single point of the host alone in the perfect supercell, with a search for lower electronic states, in our DFT code (576 atoms): 111 s on one H200.", "dielectric-dependent r²SCAN hybrid single point of the defect in the perfect supercell, with a search for lower electronic states, in our DFT code (576 atoms): 184 s on one H100.", "dielectric-dependent r²SCAN hybrid single point of the host alone in the perfect supercell, with a search for lower electronic states, in our DFT code (576 atoms): 148 s on one H200."]}